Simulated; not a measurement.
{"formula": "Cr4Ni15Zn", "space_group": "P4/mmm", "property": "orbital make-up of the electronic states", "method": {"name": "r²SCAN, with Löwdin's projections of the states", "program": "our DFT code", "known_error": "In our tests on 61 crystals, our DFT code and VASP agreed within 0.05 eV on a centre and 1 point on a share nine times in ten, but another choice of orbitals often changes a share by 10 to 60% of itself, and typically moves a centre by 0.1 eV, or by 0.3 for an early metal's d and 0.7 for a metal's p."}, "notes": ["Our DFT code projects the states on free atoms' orbitals, made orthogonal by Löwdin's method, and our own script averages over energy, so counts and shares are approximate.", "A shell's centre is the mean energy of the middle 80% of its filled states, over all its element's atoms, and its marks are the means around their 10% and 90% points. Its count includes its share of the bonds, so a formally empty shell has one too.", "In our tests against measurement (in arXiv:1505.05245 and arXiv:2007.11150), r²SCAN put the d states of Zn and Cd 1.6 to 3.2 eV too high.", "Energies are from the Fermi level, and states are counted down to −12 eV, or −17 for Cr 3d and Zn 3d. A shell may have gaps between its marks, so its centre is a mean and needn't be a level. Weight in a distant band can pull a mark far out, and the centre too.", "Densities of states are of both spins, and are converged to about 5%, except beside narrow peaks and in dips. Those at the Fermi level are averaged over about 0.1 eV, so beside a steep edge they take in its tail.", "The rest of the states lies in shells that aren't named, such as most elements' outer s, or in no orbital, as between the atoms. Most metals' empty p shells aren't projected on, so their neighbours' counts and shares take in part of that weight.", "The remaining notes are on the crystal's structure and ground state.", "r²SCAN puts the magnetic metals Cr, Fe and Co too low in energy beside many of their compounds, so one that has been made can seem unstable, most of all where that element is among its competing phases.", "r²SCAN can give a metal moments that are too large, or that the real one lacks, and can choose the wrong order."], "values": {"filled_shells": {"Cr 3d": {"electrons_per_atom": 5.1, "centre_eV": -2.47, "lower_mark_eV": -4.6, "upper_mark_eV": -0.4}, "Ni 3d": {"electrons_per_atom": 8.8, "centre_eV": -2.13, "lower_mark_eV": -3.9, "upper_mark_eV": -0.6}, "Zn 3d": {"electrons_per_atom": 10.0, "centre_eV": -7.33, "lower_mark_eV": -7.5, "upper_mark_eV": -6.5}}, "states_at_the_fermi_level_per_eV_per_atom": 1.0, "mean_states_per_eV_per_atom_in_ranges_from_the_fermi_level": {"−1.5 to 0 eV": 1.73, "−0.3 to 0 eV": 1.17, "0 to 0.3 eV": 0.9, "0 to 1.5 eV": 0.71}, "shares_at_the_fermi_level_percent": {"Ni 3d": 72, "Cr 3d": 22, "the rest": 5}, "states_at_the_fermi_level_per_eV_per_atom_of_its_element": {"Cr 3d": 1.11, "Ni 3d": 0.96, "Zn 3d": 0.013}}, "structure": {"cell": {"a": 3.525, "c": 17.658}, "sites": [["Cr", "2g", 0, 0, 0.1995], ["Cr", "2g", 0, 0, 0.4004], ["Ni", "1c", 0.5, 0.5, 0], ["Ni", "2e", 0, 0.5, 0.5], ["Ni", "2h", 0.5, 0.5, 0.1996], ["Ni", "2h", 0.5, 0.5, 0.3999], ["Ni", "4i", 0, 0.5, 0.1004], ["Ni", "4i", 0, 0.5, 0.2995], ["Zn", "1a", 0, 0, 0]], "relaxed_in": "r²SCAN", "starting_structure": "a calculated one from the Alexandria database"}, "ground_state": {"method": "r²SCAN", "program": "our DFT code", "energy_above_hull_meV_per_atom": 16, "magnetic_order": "ferrimagnetic"}, "notes_on_the_results": {"notes": ["Within 1.5 eV of the Fermi level the density of states, per eV and atom and averaged over about 0.1 eV, is highest (2.53) at the lower end of that range. Within 1.5 eV of the Fermi level it is lowest (0.44) at +0.85 eV."]}, "run_times": {"this_property": ["Our DFT code, r²SCAN single point with density of states (20 atoms, 300 k-points, 1,444-point k-mesh for the density of states, spin-polarised): 2.9 min on 16 vCPUs (Intel Xeon)."]}}